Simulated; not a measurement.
{"material": "amorphous Al₀.₉Sm₀.₁O₁.₅ on GaN", "family": "amorphous insulators on GaN and silicon carbide", "design": {"channel": "GaN", "host": "Al", "guest": "Sm", "share": 0.1, "nitrogen": 0}, "what": "one periodic stack of amorphous Al₀.₉Sm₀.₁O₁.₅ and GaN(0001), with two interfaces", "formula": "Al45Ga120Sm5H18N120O84", "method": "Quenched from the melt with the learned potential PET-MAD, and partly relaxed in r²SCAN (our DFT code) with the channel's inner planes held. The barriers use this stack's line-up, HSE06 edges for the channel, and dielectric-dependent PBE0 edges for the vibrating glass. The channel is two mirrored halves, whose backs are capped with hydrogen and face each other across a gap.", "check_against_measurements": {"summary": "Barriers for holes were compared with 18 photoemission values from three groups, mostly of simple oxides on GaN. A change of insulator within one group's values was 0.63 eV off, against 1.03 eV for predicting no change, but among the metal oxides alone it was hardly better than predicting no change. Barriers for electrons failed the same check (1.6 eV off, no better than no change), and oxynitrides, the interface's own dipole and the other properties are unchecked.", "properties": {"barrier for holes": {"bar": "missed, with an error in a change of 0.63 eV, where 0.5 was allowed and predicting no change gives 1.03", "least_change_taken_as_resolved": "0.65 eV"}}, "failed": {"barrier for electrons": "an error in a change of 1.63 eV, against a bar of 0.50 and 1.60 for predicting no change"}}, "known_limit": "Against 12 measured cases on GaN and SiC, ten of this method's conduction edges were within about 0.8 eV, as often high as low. MgO's was about 3 eV too low, and that of an oxide of Al and Ti 1.5 eV too high. So a change in the barrier for electrons between insulators was no better than predicting none. Where our DFT code holds a lanthanide's 4f shell in the core, it uses pslibrary's PAW files with an added f projector. That projector was set by agreement with VASP, so a repeat in VASP isn't wholly independent.", "caveats": ["The learned potential treated Sm as Y. DFT has Sm with its 4f shell in the core, so the edges leave out any 4f levels.", "By our own rule, a cell is partly crystallised if its cations' strongest Bragg peak is over half a perfect crystal's. Glassy ones have 0.15 to 0.4 of it, and some lie between.", "The hybrid's gaps of these glasses can miss those of real films by about 2 eV either way. Silica's is 9.9 eV against a measured 8.9 (Afanas'ev and Stesmans, 2000), and MgO's barriers on GaN are 2.3 eV for holes and 0.1 for electrons, against a measured 1.2 and 2.8 (Supardan and colleagues, 2019)."], "against_photoemission": "This very pair wasn't compared. In the check's Al₂O₃ on GaN, the insulator's conduction edge over the channel's valence edge is 0.13 eV above the median of 3 series of measurements (whose values span 0.8 eV), and the barrier for holes is within 0.1 eV of the median of 2 series of measurements (whose values span 0.8 eV). This design may miss by another amount.", "quench_ps": 13.8, "partly_crystallised": false, "strongest_bragg_peak_of_the_cations": 0.247, "barriers_ev": {"electrons": 2.834, "holes": 1.106}, "r2scan_gap_at_one_k_point_ev": 1.735, "largest_force_left_ev_angstrom": 0.077, "structure_from_learned_potential": {"lattice_angstrom": [[9.567, 5.524, 0.0], [-9.567, 5.524, 0.0], [0.0, 0.0, 45.422]], "sites_fractional": [["Ga", 0.9995, 0.4998, 0.6175], ["Ga", 0.1645, 0.8359, 0.6177], ["Ga", 0.9937, 0.997, 0.6166], ["Ga", 0.1651, 0.3288, 0.6176], ["Ga", 0.3324, 0.6651, 0.6194], ["Ga", 0.3354, 0.1672, 0.6142], ["Ga", 0.5037, 0.5033, 0.6158], ["Ga", 0.6594, 0.8318, 0.6155], ["Ga", 0.4971, 0.004, 0.6187], ["Ga", 0.6676, 0.3354, 0.6175], ["Ga", 0.8304, 0.6688, 0.6165], ["Ga", 0.8264, 0.1585, 0.6176], ["N", 0.1664, 0.6671, 0.6048], ["N", 0.3314, 0.9984, 0.6024], ["N", 0.1648, 0.1643, 0.6034], ["N", 0.3318, 0.4983, 0.6043], ["N", 0.4926, 0.8347, 0.6042], ["N", 0.5029, 0.3357, 0.6024], ["N", 0.6657, 0.6689, 0.6016], ["N", 0.8281, 0.9959, 0.6021], ["N", 0.6647, 0.1686, 0.6037], ["N", 0.8341, 0.5014, 0.6041], ["N", 0.9982, 0.8332, 0.603], ["N", 0.9964, 0.3293, 0.6047], ["Ga", 0.1672, 0.6671, 0.5611], ["Ga", 0.3333, 0.9991, 0.56], ["Ga", 0.1661, 0.1663, 0.5601], ["Ga", 0.3332, 0.5001, 0.5607], ["Ga", 0.4985, 0.8337, 0.5608], ["Ga", 0.5011, 0.334, 0.5598], ["Ga", 0.6669, 0.6671, 0.5595], ["Ga", 0.8326, 0.9994, 0.5598], ["Ga", 0.6661, 0.1667, 0.5607], ["Ga", 0.8334, 0.5001, 0.5606], ["Ga", 0.0, 0.8335, 0.5603], ["Ga", 0.9992, 0.3324, 0.5609], ["N", 0.0, 0.5, 0.5464], ["N", 0.1667, 0.8333, 0.5464], ["N", 0.0, 0.0, 0.5464], ["N", 0.1667, 0.3333, 0.5464], ["N", 0.3333, 0.6667, 0.5464], ["N", 0.3333, 0.1667, 0.5464], ["N", 0.5, 0.5, 0.5464], ["N", 0.6667, 0.8333, 0.5464], ["N", 0.5, 0.0, 0.5464], ["N", 0.6667, 0.3333, 0.5464], ["N", 0.8333, 0.6667, 0.5464], ["N", 0.8333, 0.1667, 0.5464], ["Ga", 0.0, 0.5, 0.5034], ["Ga", 0.1667, 0.8333, 0.5034], ["Ga", 0.0, 0.0, 0.5034], ["Ga", 0.1667, 0.3333, 0.5034], ["Ga", 0.3333, 0.6667, 0.5034], ["Ga", 0.3333, 0.1667, 0.5034], ["Ga", 0.5, 0.5, 0.5034], ["Ga", 0.6667, 0.8333, 0.5034], ["Ga", 0.5, 0.0, 0.5034], ["Ga", 0.6667, 0.3333, 0.5034], ["Ga", 0.8333, 0.6667, 0.5034], ["Ga", 0.8333, 0.1667, 0.5034], ["N", 0.1667, 0.6667, 0.4893], ["N", 0.3333, 1.0, 0.4893], ["N", 0.1667, 0.1667, 0.4893], ["N", 0.3333, 0.5, 0.4893], ["N", 0.5, 0.8333, 0.4893], ["N", 0.5, 0.3333, 0.4893], ["N", 0.6667, 0.6667, 0.4893], ["N", 0.8333, 1.0, 0.4893], ["N", 0.6667, 0.1667, 0.4893], ["N", 0.8333, 0.5, 0.4893], ["N", 0.0, 0.8333, 0.4893], ["N", 1.0, 0.3333, 0.4893], ["Ga", 0.1667, 0.6667, 0.4462], ["Ga", 0.3333, 1.0, 0.4462], ["Ga", 0.1667, 0.1667, 0.4462], ["Ga", 0.3333, 0.5, 0.4462], ["Ga", 0.5, 0.8333, 0.4462], ["Ga", 0.5, 0.3333, 0.4462], ["Ga", 0.6667, 0.6667, 0.4462], ["Ga", 0.8333, 1.0, 0.4462], ["Ga", 0.6667, 0.1667, 0.4462], ["Ga", 0.8333, 0.5, 0.4462], ["Ga", 0.0, 0.8333, 0.4462], ["Ga", 1.0, 0.3333, 0.4462], ["N", 0.0, 0.5, 0.4321], ["N", 0.1667, 0.8333, 0.4321], ["N", 0.0, 0.0, 0.4321], ["N", 0.1667, 0.3333, 0.4321], ["N", 0.3333, 0.6667, 0.4321], ["N", 0.3333, 0.1667, 0.4321], ["N", 0.5, 0.5, 0.4321], ["N", 0.6667, 0.8333, 0.4321], ["N", 0.5, 0.0, 0.4321], ["N", 0.6667, 0.3333, 0.4321], ["N", 0.8333, 0.6667, 0.4321], ["N", 0.8333, 0.1667, 0.4321], ["Ga", 0.0, 0.5, 0.389], ["Ga", 0.1667, 0.8333, 0.389], ["Ga", 0.0, 0.0, 0.389], ["Ga", 0.1667, 0.3333, 0.389], ["Ga", 0.3333, 0.6667, 0.389], ["Ga", 0.3333, 0.1667, 0.389], ["Ga", 0.5, 0.5, 0.389], ["Ga", 0.6667, 0.8333, 0.389], ["Ga", 0.5, 0.0, 0.389], ["Ga", 0.6667, 0.3333, 0.389], ["Ga", 0.8333, 0.6667, 0.389], ["Ga", 0.8333, 0.1667, 0.389], ["N", 0.1667, 0.6667, 0.3749], ["N", 0.3333, 1.0, 0.3749], ["N", 0.1667, 0.1667, 0.3749], ["N", 0.3333, 0.5, 0.3749], ["N", 0.5, 0.8333, 0.3749], ["N", 0.5, 0.3333, 0.3749], ["N", 0.6667, 0.6667, 0.3749], ["N", 0.8333, 1.0, 0.3749], ["N", 0.6667, 0.1667, 0.3749], ["N", 0.8333, 0.5, 0.3749], ["N", 0.0, 0.8333, 0.3749], ["N", 1.0, 0.3333, 0.3749], ["H", 0.3333, 1.0, 0.3524], ["H", 0.1667, 0.1667, 0.3524], ["H", 0.3333, 0.5, 0.3524], ["H", 0.5, 0.8333, 0.3524], ["H", 0.6667, 0.6667, 0.3524], ["H", 0.6667, 0.1667, 0.3524], ["H", 0.8333, 0.5, 0.3524], ["H", 0.0, 0.8333, 0.3524], ["H", 1.0, 0.3333, 0.3524], ["Ga", 0.002, 0.5045, 0.9985], ["Ga", 0.171, 0.8319, 0.0016], ["Ga", 0.0084, 0.999, 0.9995], ["Ga", 0.1787, 0.3356, 0.9993], ["Ga", 0.3399, 0.6725, 0.0006], ["Ga", 0.3394, 0.162, 0.9996], ["Ga", 0.5086, 0.5055, 0.9981], ["Ga", 0.6734, 0.8355, 0.0029], ["Ga", 0.5121, 0.0002, 0.0007], ["Ga", 0.6694, 0.3331, 0.0005], ["Ga", 0.8397, 0.6711, 0.0012], ["Ga", 0.8463, 0.1701, 0.003], ["N", 0.1678, 0.6645, 0.0144], ["N", 0.3426, 0.998, 0.0139], ["N", 0.1745, 0.1663, 0.0141], ["N", 0.3416, 0.5039, 0.0129], ["N", 0.5087, 0.8365, 0.0158], ["N", 0.5015, 0.3345, 0.013], ["N", 0.6711, 0.6672, 0.0145], ["N", 0.8431, 0.0006, 0.0153], ["N", 0.6763, 0.1695, 0.0148], ["N", 0.8347, 0.501, 0.0142], ["N", 0.0048, 0.8351, 0.0155], ["N", 0.0116, 0.3414, 0.013], ["Ga", 0.1663, 0.6659, 0.0572], ["Ga", 0.3345, 0.9998, 0.0572], ["Ga", 0.1675, 0.1663, 0.0569], ["Ga", 0.3347, 0.5005, 0.0565], ["Ga", 0.5008, 0.8339, 0.058], ["Ga", 0.4999, 0.3338, 0.0566], ["Ga", 0.6668, 0.666, 0.0575], ["Ga", 0.835, 0.9997, 0.0579], ["Ga", 0.6676, 0.167, 0.0576], ["Ga", 0.8337, 0.5001, 0.0571], ["Ga", 0.0003, 0.834, 0.0578], ["Ga", 0.0026, 0.3358, 0.0568], ["N", 0.0, 0.5, 0.0713], ["N", 0.1667, 0.8333, 0.0713], ["N", 0.0, 0.0, 0.0713], ["N", 0.1667, 0.3333, 0.0713], ["N", 0.3333, 0.6667, 0.0713], ["N", 0.3333, 0.1667, 0.0713], ["N", 0.5, 0.5, 0.0713], ["N", 0.6667, 0.8333, 0.0713], ["N", 0.5, 0.0, 0.0713], ["N", 0.6667, 0.3333, 0.0713], ["N", 0.8333, 0.6667, 0.0713], ["N", 0.8333, 0.1667, 0.0713], ["Ga", 0.0, 0.5, 0.1144], ["Ga", 0.1667, 0.8333, 0.1144], ["Ga", 0.0, 0.0, 0.1144], ["Ga", 0.1667, 0.3333, 0.1144], ["Ga", 0.3333, 0.6667, 0.1144], ["Ga", 0.3333, 0.1667, 0.1144], ["Ga", 0.5, 0.5, 0.1144], ["Ga", 0.6667, 0.8333, 0.1144], ["Ga", 0.5, 0.0, 0.1144], ["Ga", 0.6667, 0.3333, 0.1144], ["Ga", 0.8333, 0.6667, 0.1144], ["Ga", 0.8333, 0.1667, 0.1144], ["N", 0.1667, 0.6667, 0.1285], ["N", 0.3333, 1.0, 0.1285], ["N", 0.1667, 0.1667, 0.1285], ["N", 0.3333, 0.5, 0.1285], ["N", 0.5, 0.8333, 0.1285], ["N", 0.5, 0.3333, 0.1285], ["N", 0.6667, 0.6667, 0.1285], ["N", 0.8333, 1.0, 0.1285], ["N", 0.6667, 0.1667, 0.1285], ["N", 0.8333, 0.5, 0.1285], ["N", 0.0, 0.8333, 0.1285], ["N", 1.0, 0.3333, 0.1285], ["Ga", 0.1667, 0.6667, 0.1715], ["Ga", 0.3333, 1.0, 0.1715], ["Ga", 0.1667, 0.1667, 0.1715], ["Ga", 0.3333, 0.5, 0.1715], ["Ga", 0.5, 0.8333, 0.1715], ["Ga", 0.5, 0.3333, 0.1715], ["Ga", 0.6667, 0.6667, 0.1715], ["Ga", 0.8333, 1.0, 0.1715], ["Ga", 0.6667, 0.1667, 0.1715], ["Ga", 0.8333, 0.5, 0.1715], ["Ga", 0.0, 0.8333, 0.1715], ["Ga", 1.0, 0.3333, 0.1715], ["N", 0.0, 0.5, 0.1856], ["N", 0.1667, 0.8333, 0.1856], ["N", 0.0, 0.0, 0.1856], ["N", 0.1667, 0.3333, 0.1856], ["N", 0.3333, 0.6667, 0.1856], ["N", 0.3333, 0.1667, 0.1856], ["N", 0.5, 0.5, 0.1856], ["N", 0.6667, 0.8333, 0.1856], ["N", 0.5, 0.0, 0.1856], ["N", 0.6667, 0.3333, 0.1856], ["N", 0.8333, 0.6667, 0.1856], ["N", 0.8333, 0.1667, 0.1856], ["Ga", 0.0, 0.5, 0.2287], ["Ga", 0.1667, 0.8333, 0.2287], ["Ga", 0.0, 0.0, 0.2287], ["Ga", 0.1667, 0.3333, 0.2287], ["Ga", 0.3333, 0.6667, 0.2287], ["Ga", 0.3333, 0.1667, 0.2287], ["Ga", 0.5, 0.5, 0.2287], ["Ga", 0.6667, 0.8333, 0.2287], ["Ga", 0.5, 0.0, 0.2287], ["Ga", 0.6667, 0.3333, 0.2287], ["Ga", 0.8333, 0.6667, 0.2287], ["Ga", 0.8333, 0.1667, 0.2287], ["N", 0.1667, 0.6667, 0.2428], ["N", 0.3333, 1.0, 0.2428], ["N", 0.1667, 0.1667, 0.2428], ["N", 0.3333, 0.5, 0.2428], ["N", 0.5, 0.8333, 0.2428], ["N", 0.5, 0.3333, 0.2428], ["N", 0.6667, 0.6667, 0.2428], ["N", 0.8333, 1.0, 0.2428], ["N", 0.6667, 0.1667, 0.2428], ["N", 0.8333, 0.5, 0.2428], ["N", 0.0, 0.8333, 0.2428], ["N", 1.0, 0.3333, 0.2428], ["H", 0.3333, 1.0, 0.2653], ["H", 0.1667, 0.1667, 0.2653], ["H", 0.3333, 0.5, 0.2653], ["H", 0.5, 0.8333, 0.2653], ["H", 0.6667, 0.6667, 0.2653], ["H", 0.6667, 0.1667, 0.2653], ["H", 0.8333, 0.5, 0.2653], ["H", 0.0, 0.8333, 0.2653], ["H", 1.0, 0.3333, 0.2653], ["O", 0.3061, 0.3768, 0.7534], ["Al", 0.2102, 0.1039, 0.8713], ["Al", 0.945, 0.4079, 0.7724], ["O", 0.1845, 0.3519, 0.81], ["O", 0.5386, 0.5329, 0.9565], ["O", 0.4465, 0.4828, 0.8337], ["O", 0.0579, 0.0943, 0.7704], ["O", 0.0788, 0.679, 0.8259], ["O", 0.1549, 0.3227, 0.6595], ["O", 0.2151, 0.1116, 0.91], ["O", 0.3157, 0.9561, 0.7101], ["O", 0.3028, 0.8808, 0.8581], ["O", 0.512, 0.2574, 0.9112], ["O", 0.3658, 0.1822, 0.6544], ["O", 0.248, 0.6953, 0.9073], ["O", 0.4095, 0.3286, 0.7016], ["Al", 0.9891, 0.6905, 0.9408], ["O", 0.7614, 0.256, 0.9163], ["O", 0.7269, 0.727, 0.9062], ["Al", 0.218, 0.0139, 0.7312], ["Al", 0.241, 0.8426, 0.8952], ["O", 0.9735, 0.0143, 0.6564], ["O", 0.9141, 0.6012, 0.7738], ["Al", 0.6835, 0.8911, 0.83], ["O", 0.3128, 0.2215, 0.8024], ["Al", 0.3853, 0.1216, 0.7912], ["Al", 0.317, 0.018, 0.6739], ["O", 0.9398, 0.2476, 0.7567], ["O", 0.4973, 0.7454, 0.9083], ["O", 0.3799, 0.763, 0.7148], ["O", 0.6183, 0.7879, 0.655], ["Al", 0.1762, 0.8642, 0.8297], ["O", 0.3531, 0.1459, 0.7522], ["Al", 0.5021, 0.3395, 0.6714], ["O", 0.1195, 0.4384, 0.7109], ["O", 0.6265, 0.4784, 0.873], ["Al", 0.9045, 0.6256, 0.8154], ["Al", 0.4726, 0.9525, 0.7214], ["O", 0.8291, 0.9476, 0.8595], ["O", 0.8216, 0.6795, 0.6566], ["Al", 0.4213, 0.3268, 0.7386], ["O", 0.5693, 0.1516, 0.7123], ["O", 0.1361, 0.8316, 0.9624], ["O", 0.1699, 0.2304, 0.8597], ["Al", 0.339, 0.6182, 0.8902], ["O", 0.8724, 0.1462, 0.963], ["Al", 0.9385, 0.774, 0.767], ["O", 0.0067, 0.4951, 0.6593], ["Al", 0.7815, 0.6144, 0.8884], ["O", 0.7982, 0.3617, 0.7496], ["Sm", 0.307, 0.5792, 0.747], ["O", 0.7326, 0.9991, 0.911], ["Al", 0.422, 0.8259, 0.8432], ["O", 0.3501, 0.1324, 0.9585], ["O", 0.5536, 0.6575, 0.7041], ["O", 0.769, 0.0104, 0.8002], ["O", 0.4828, 0.0271, 0.6591], ["Al", 0.8067, 0.9889, 0.6816], ["O", 0.8532, 0.5573, 0.9154], ["Al", 0.6748, 0.7637, 0.7347], ["O", 0.5455, 0.5034, 0.6554], ["O", 0.1267, 0.5239, 0.7745], ["Al", 0.5109, 0.1406, 0.9385], ["O", 0.7207, 0.4916, 0.8173], ["Al", 0.6041, 0.9045, 0.7751], ["Al", 0.5507, 0.2903, 0.8736], ["O", 0.5882, 0.9033, 0.8615], ["O", 0.964, 0.5214, 0.9586], ["O", 0.6547, 0.3132, 0.9603], ["Al", 0.3998, 0.8061, 0.9312], ["Sm", 0.8156, 0.1828, 0.8795], ["O", 0.8845, 0.3789, 0.8092], ["Al", 0.6169, 0.2202, 0.7503], ["O", 0.8416, 0.6983, 0.9603], ["O", 0.5302, 0.7303, 0.7595], ["O", 0.1681, 0.0595, 0.6968], ["O", 0.943, 0.8076, 0.8052], ["Al", 0.8925, 0.0745, 0.7699], ["O", 0.7664, 0.0941, 0.6552], ["Al", 0.029, 0.1697, 0.9448], ["Sm", 0.1246, 0.4994, 0.8262], ["Al", 0.9578, 0.2793, 0.7183], ["O", 0.0997, 0.9502, 0.8506], ["O", 0.3222, 0.6467, 0.8528], ["O", 0.0061, 0.2032, 0.9091], ["Al", 0.7065, 0.3216, 0.8174], ["O", 0.8765, 0.6884, 0.8565], ["Sm", 0.3753, 0.3379, 0.9294], ["Al", 0.6734, 0.8505, 0.8897], ["O", 0.6667, 0.2516, 0.8536], ["Al", 0.6207, 0.5557, 0.8365], ["O", 0.6967, 0.7368, 0.8304], ["O", 0.189, 0.3084, 0.959], ["Al", 0.715, 0.0129, 0.9476], ["O", 0.761, 0.9397, 0.7486], ["O", 0.2847, 0.9503, 0.8007], ["O", 0.3201, 0.6335, 0.661], ["Al", 0.8064, 0.4025, 0.9368], ["O", 0.8585, 0.5628, 0.7067], ["O", 0.1682, 0.8718, 0.6573], ["Al", 0.7776, 0.5181, 0.7444], ["O", 0.5745, 0.2144, 0.7911], ["O", 0.0221, 0.3728, 0.8658], ["O", 0.8285, 0.2812, 0.6952], ["Al", 0.4841, 0.7571, 0.6857], ["Al", 0.6693, 0.6742, 0.6736], ["O", 0.0895, 0.8295, 0.912], ["O", 0.8004, 0.8341, 0.697], ["Al", 0.1705, 0.9854, 0.9394], ["Al", 0.1257, 0.3212, 0.8846], ["O", 0.6202, 0.9517, 0.6967], ["Al", 0.308, 0.3187, 0.8329], ["O", 0.5499, 0.0134, 0.7565], ["O", 0.6864, 0.8451, 0.9613], ["O", 0.0609, 0.8621, 0.7392], ["Al", 0.1968, 0.2552, 0.781], ["O", 0.6721, 0.3423, 0.6607], ["O", 0.3837, 0.2106, 0.8573], ["O", 0.9558, 0.1336, 0.7017], ["O", 0.3558, 0.7194, 0.9632], ["O", 0.3877, 0.9592, 0.9192], ["Al", 0.6892, 0.6967, 0.9451], ["Al", 0.8444, 0.4364, 0.6815], ["Al", 0.9041, 0.851, 0.8423], ["Sm", 0.9838, 0.8041, 0.6915], ["O", 0.5961, 0.3855, 0.746], ["O", 0.513, 0.8491, 0.8101], ["O", 0.2896, 0.446, 0.8999], ["O", 0.5658, 0.0253, 0.9594], ["Al", 0.6555, 0.1277, 0.6813], ["Al", 0.0981, 0.1549, 0.6797], ["O", 0.0403, 0.0207, 0.9579], ["Al", 0.1584, 0.4822, 0.6741], ["O", 0.7738, 0.6865, 0.7475]]}, "structure_after_r2scan": {"lattice_angstrom": [[9.567, 5.524, 0.0], [-9.567, 5.524, 0.0], [0.0, 0.0, 45.422]], "sites_fractional": [["Ga", 0.9965, 0.4988, 0.6175], ["Ga", 0.163, 0.8355, 0.6176], ["Ga", 0.9913, 0.9959, 0.617], ["Ga", 0.1628, 0.3277, 0.6178], ["Ga", 0.3297, 0.6636, 0.6196], ["Ga", 0.3329, 0.1661, 0.6144], ["Ga", 0.5012, 0.502, 0.616], ["Ga", 0.6564, 0.8306, 0.6157], ["Ga", 0.4949, 0.0029, 0.6187], ["Ga", 0.6652, 0.3343, 0.6175], ["Ga", 0.8272, 0.6678, 0.6167], ["Ga", 0.8242, 0.1571, 0.6177], ["N", 0.1641, 0.666, 0.6048], ["N", 0.3299, 0.9983, 0.6022], ["N", 0.1624, 0.1634, 0.6035], ["N", 0.3295, 0.4972, 0.6043], ["N", 0.4898, 0.8335, 0.604], ["N", 0.5007, 0.3346, 0.6024], ["N", 0.6629, 0.6678, 0.6015], ["N", 0.8258, 0.9945, 0.6022], ["N", 0.6628, 0.1678, 0.6036], ["N", 0.8315, 0.5006, 0.6041], ["N", 0.9959, 0.8323, 0.6031], ["N", 0.9945, 0.3286, 0.6047], ["Ga", 0.167, 0.6671, 0.5612], ["Ga", 0.3333, 0.9992, 0.5601], ["Ga", 0.1658, 0.1663, 0.5604], ["Ga", 0.3329, 0.5, 0.5609], ["Ga", 0.498, 0.8335, 0.5609], ["Ga", 0.5009, 0.3339, 0.5599], ["Ga", 0.6667, 0.6671, 0.5596], ["Ga", 0.8324, 0.9992, 0.56], ["Ga", 0.6659, 0.1666, 0.5608], ["Ga", 0.8331, 0.5001, 0.5607], ["Ga", 0.9997, 0.8334, 0.5605], ["Ga", 0.9989, 0.3323, 0.5611], ["N", 0.0, 0.5, 0.5464], ["N", 0.1667, 0.8333, 0.5464], ["N", 0.0, 0.0, 0.5464], ["N", 0.1667, 0.3333, 0.5464], ["N", 0.3333, 0.6667, 0.5464], ["N", 0.3333, 0.1667, 0.5464], ["N", 0.5, 0.5, 0.5464], ["N", 0.6667, 0.8333, 0.5464], ["N", 0.5, 0.0, 0.5464], ["N", 0.6667, 0.3333, 0.5464], ["N", 0.8333, 0.6667, 0.5464], ["N", 0.8333, 0.1667, 0.5464], ["Ga", 0.0, 0.5, 0.5034], ["Ga", 0.1667, 0.8333, 0.5034], ["Ga", 0.0, 0.0, 0.5034], ["Ga", 0.1667, 0.3333, 0.5034], ["Ga", 0.3333, 0.6667, 0.5034], ["Ga", 0.3333, 0.1667, 0.5034], ["Ga", 0.5, 0.5, 0.5034], ["Ga", 0.6667, 0.8333, 0.5034], ["Ga", 0.5, 0.0, 0.5034], ["Ga", 0.6667, 0.3333, 0.5034], ["Ga", 0.8333, 0.6667, 0.5034], ["Ga", 0.8333, 0.1667, 0.5034], ["N", 0.1667, 0.6667, 0.4893], ["N", 0.3333, 1.0, 0.4893], ["N", 0.1667, 0.1667, 0.4893], ["N", 0.3333, 0.5, 0.4893], ["N", 0.5, 0.8333, 0.4893], ["N", 0.5, 0.3333, 0.4893], ["N", 0.6667, 0.6667, 0.4893], ["N", 0.8333, 1.0, 0.4893], ["N", 0.6667, 0.1667, 0.4893], ["N", 0.8333, 0.5, 0.4893], ["N", 0.0, 0.8333, 0.4893], ["N", 1.0, 0.3333, 0.4893], ["Ga", 0.1667, 0.6667, 0.4462], ["Ga", 0.3333, 1.0, 0.4462], ["Ga", 0.1667, 0.1667, 0.4462], ["Ga", 0.3333, 0.5, 0.4462], ["Ga", 0.5, 0.8333, 0.4462], ["Ga", 0.5, 0.3333, 0.4462], ["Ga", 0.6667, 0.6667, 0.4462], ["Ga", 0.8333, 1.0, 0.4462], ["Ga", 0.6667, 0.1667, 0.4462], ["Ga", 0.8333, 0.5, 0.4462], ["Ga", 0.0, 0.8333, 0.4462], ["Ga", 1.0, 0.3333, 0.4462], ["N", 0.0, 0.5, 0.4321], ["N", 0.1667, 0.8333, 0.4321], ["N", 0.0, 0.0, 0.4321], ["N", 0.1667, 0.3333, 0.4321], ["N", 0.3333, 0.6667, 0.4321], ["N", 0.3333, 0.1667, 0.4321], ["N", 0.5, 0.5, 0.4321], ["N", 0.6667, 0.8333, 0.4321], ["N", 0.5, 0.0, 0.4321], ["N", 0.6667, 0.3333, 0.4321], ["N", 0.8333, 0.6667, 0.4321], ["N", 0.8333, 0.1667, 0.4321], ["Ga", 0.0, 0.5, 0.389], ["Ga", 0.1667, 0.8333, 0.389], ["Ga", 0.0, 0.0, 0.389], ["Ga", 0.1667, 0.3333, 0.389], ["Ga", 0.3333, 0.6667, 0.389], ["Ga", 0.3333, 0.1667, 0.389], ["Ga", 0.5, 0.5, 0.389], ["Ga", 0.6667, 0.8333, 0.389], ["Ga", 0.5, 0.0, 0.389], ["Ga", 0.6667, 0.3333, 0.389], ["Ga", 0.8333, 0.6667, 0.389], ["Ga", 0.8333, 0.1667, 0.389], ["N", 0.1667, 0.6667, 0.3749], ["N", 0.3333, 1.0, 0.3749], ["N", 0.1667, 0.1667, 0.3749], ["N", 0.3333, 0.5, 0.3749], ["N", 0.5, 0.8333, 0.3749], ["N", 0.5, 0.3333, 0.3749], ["N", 0.6667, 0.6667, 0.3749], ["N", 0.8333, 1.0, 0.3749], ["N", 0.6667, 0.1667, 0.3749], ["N", 0.8333, 0.5, 0.3749], ["N", 0.0, 0.8333, 0.3749], ["N", 1.0, 0.3333, 0.3749], ["H", 0.3333, 1.0, 0.3524], ["H", 0.1667, 0.1667, 0.3524], ["H", 0.3333, 0.5, 0.3524], ["H", 0.5, 0.8333, 0.3524], ["H", 0.6667, 0.6667, 0.3524], ["H", 0.6667, 0.1667, 0.3524], ["H", 0.8333, 0.5, 0.3524], ["H", 0.0, 0.8333, 0.3524], ["H", 1.0, 0.3333, 0.3524], ["Ga", 1.0, 0.5039, 0.9981], ["Ga", 0.1699, 0.8327, 0.0014], ["Ga", 0.0056, 0.9995, 0.9999], ["Ga", 0.1754, 0.335, 0.9997], ["Ga", 0.339, 0.6731, 0.0003], ["Ga", 0.3349, 0.1611, 0.9992], ["Ga", 0.5078, 0.5058, 0.9985], ["Ga", 0.6715, 0.8345, 0.0033], ["Ga", 0.5103, 0.0008, 0.0001], ["Ga", 0.667, 0.3333, 0.0004], ["Ga", 0.8393, 0.6715, 0.001], ["Ga", 0.843, 0.17, 0.0031], ["N", 0.1666, 0.6644, 0.0141], ["N", 0.3415, 0.9983, 0.0138], ["N", 0.1714, 0.1662, 0.0145], ["N", 0.3401, 0.5041, 0.0129], ["N", 0.5074, 0.8373, 0.0158], ["N", 0.4991, 0.3339, 0.013], ["N", 0.671, 0.6673, 0.0148], ["N", 0.8407, 0.0007, 0.0155], ["N", 0.6742, 0.1701, 0.0148], ["N", 0.8337, 0.5013, 0.0141], ["N", 0.0037, 0.8358, 0.0155], ["N", 0.0089, 0.3413, 0.0132], ["Ga", 0.1661, 0.6659, 0.0569], ["Ga", 0.3346, 0.9999, 0.0569], ["Ga", 0.1672, 0.1663, 0.057], ["Ga", 0.3345, 0.5006, 0.0564], ["Ga", 0.5006, 0.8342, 0.0578], ["Ga", 0.4993, 0.3334, 0.0564], ["Ga", 0.6669, 0.666, 0.0575], ["Ga", 0.8349, 0.9998, 0.0579], ["Ga", 0.6671, 0.167, 0.0574], ["Ga", 0.8336, 0.5002, 0.0569], ["Ga", 0.0001, 0.8341, 0.0576], ["Ga", 0.0022, 0.3358, 0.0567], ["N", 0.0, 0.5, 0.0713], ["N", 0.1667, 0.8333, 0.0713], ["N", 0.0, 0.0, 0.0713], ["N", 0.1667, 0.3333, 0.0713], ["N", 0.3333, 0.6667, 0.0713], ["N", 0.3333, 0.1667, 0.0713], ["N", 0.5, 0.5, 0.0713], ["N", 0.6667, 0.8333, 0.0713], ["N", 0.5, 0.0, 0.0713], ["N", 0.6667, 0.3333, 0.0713], ["N", 0.8333, 0.6667, 0.0713], ["N", 0.8333, 0.1667, 0.0713], ["Ga", 0.0, 0.5, 0.1144], ["Ga", 0.1667, 0.8333, 0.1144], ["Ga", 0.0, 0.0, 0.1144], ["Ga", 0.1667, 0.3333, 0.1144], ["Ga", 0.3333, 0.6667, 0.1144], ["Ga", 0.3333, 0.1667, 0.1144], ["Ga", 0.5, 0.5, 0.1144], ["Ga", 0.6667, 0.8333, 0.1144], ["Ga", 0.5, 0.0, 0.1144], ["Ga", 0.6667, 0.3333, 0.1144], ["Ga", 0.8333, 0.6667, 0.1144], ["Ga", 0.8333, 0.1667, 0.1144], ["N", 0.1667, 0.6667, 0.1285], ["N", 0.3333, 1.0, 0.1285], ["N", 0.1667, 0.1667, 0.1285], ["N", 0.3333, 0.5, 0.1285], ["N", 0.5, 0.8333, 0.1285], ["N", 0.5, 0.3333, 0.1285], ["N", 0.6667, 0.6667, 0.1285], ["N", 0.8333, 1.0, 0.1285], ["N", 0.6667, 0.1667, 0.1285], ["N", 0.8333, 0.5, 0.1285], ["N", 0.0, 0.8333, 0.1285], ["N", 1.0, 0.3333, 0.1285], ["Ga", 0.1667, 0.6667, 0.1715], ["Ga", 0.3333, 1.0, 0.1715], ["Ga", 0.1667, 0.1667, 0.1715], ["Ga", 0.3333, 0.5, 0.1715], ["Ga", 0.5, 0.8333, 0.1715], ["Ga", 0.5, 0.3333, 0.1715], ["Ga", 0.6667, 0.6667, 0.1715], ["Ga", 0.8333, 1.0, 0.1715], ["Ga", 0.6667, 0.1667, 0.1715], ["Ga", 0.8333, 0.5, 0.1715], ["Ga", 0.0, 0.8333, 0.1715], ["Ga", 1.0, 0.3333, 0.1715], ["N", 0.0, 0.5, 0.1856], ["N", 0.1667, 0.8333, 0.1856], ["N", 0.0, 0.0, 0.1856], ["N", 0.1667, 0.3333, 0.1856], ["N", 0.3333, 0.6667, 0.1856], ["N", 0.3333, 0.1667, 0.1856], ["N", 0.5, 0.5, 0.1856], ["N", 0.6667, 0.8333, 0.1856], ["N", 0.5, 0.0, 0.1856], ["N", 0.6667, 0.3333, 0.1856], ["N", 0.8333, 0.6667, 0.1856], ["N", 0.8333, 0.1667, 0.1856], ["Ga", 0.0, 0.5, 0.2287], ["Ga", 0.1667, 0.8333, 0.2287], ["Ga", 0.0, 0.0, 0.2287], ["Ga", 0.1667, 0.3333, 0.2287], ["Ga", 0.3333, 0.6667, 0.2287], ["Ga", 0.3333, 0.1667, 0.2287], ["Ga", 0.5, 0.5, 0.2287], ["Ga", 0.6667, 0.8333, 0.2287], ["Ga", 0.5, 0.0, 0.2287], ["Ga", 0.6667, 0.3333, 0.2287], ["Ga", 0.8333, 0.6667, 0.2287], ["Ga", 0.8333, 0.1667, 0.2287], ["N", 0.1667, 0.6667, 0.2428], ["N", 0.3333, 1.0, 0.2428], ["N", 0.1667, 0.1667, 0.2428], ["N", 0.3333, 0.5, 0.2428], ["N", 0.5, 0.8333, 0.2428], ["N", 0.5, 0.3333, 0.2428], ["N", 0.6667, 0.6667, 0.2428], ["N", 0.8333, 1.0, 0.2428], ["N", 0.6667, 0.1667, 0.2428], ["N", 0.8333, 0.5, 0.2428], ["N", 0.0, 0.8333, 0.2428], ["N", 1.0, 0.3333, 0.2428], ["H", 0.3333, 1.0, 0.2653], ["H", 0.1667, 0.1667, 0.2653], ["H", 0.3333, 0.5, 0.2653], ["H", 0.5, 0.8333, 0.2653], ["H", 0.6667, 0.6667, 0.2653], ["H", 0.6667, 0.1667, 0.2653], ["H", 0.8333, 0.5, 0.2653], ["H", 0.0, 0.8333, 0.2653], ["H", 1.0, 0.3333, 0.2653], ["O", 0.2981, 0.3703, 0.7531], ["Al", 0.1952, 0.1019, 0.8717], ["Al", 0.9324, 0.3976, 0.7729], ["O", 0.1698, 0.3423, 0.8092], ["O", 0.5398, 0.5353, 0.9574], ["O", 0.4308, 0.4754, 0.8337], ["O", 0.0515, 0.0886, 0.7691], ["O", 0.0676, 0.6833, 0.8256], ["O", 0.1494, 0.3209, 0.6596], ["O", 0.2003, 0.1077, 0.9101], ["O", 0.3085, 0.9555, 0.7101], ["O", 0.2987, 0.8844, 0.8586], ["O", 0.5044, 0.2519, 0.9104], ["O", 0.3627, 0.1812, 0.6545], ["O", 0.2477, 0.6975, 0.9075], ["O", 0.4091, 0.3291, 0.7017], ["Al", 0.9884, 0.6892, 0.9401], ["O", 0.732, 0.2377, 0.9175], ["O", 0.7255, 0.7255, 0.9064], ["Al", 0.2122, 0.0143, 0.7315], ["Al", 0.2451, 0.8481, 0.896], ["O", 0.9697, 0.0131, 0.6567], ["O", 0.9012, 0.6012, 0.7746], ["Al", 0.6762, 0.8912, 0.8298], ["O", 0.3017, 0.2152, 0.8025], ["Al", 0.378, 0.1191, 0.7913], ["Al", 0.3149, 0.0182, 0.674], ["O", 0.9319, 0.243, 0.7567], ["O", 0.4946, 0.7399, 0.907], ["O", 0.3752, 0.7659, 0.714], ["O", 0.6075, 0.7825, 0.6546], ["Al", 0.1716, 0.8658, 0.8305], ["O", 0.3503, 0.1448, 0.7522], ["Al", 0.4988, 0.3384, 0.6714], ["O", 0.11, 0.4355, 0.7105], ["O", 0.6147, 0.477, 0.8734], ["Al", 0.892, 0.6285, 0.8156], ["Al", 0.4675, 0.9539, 0.721], ["O", 0.8244, 0.9495, 0.8595], ["O", 0.8129, 0.6772, 0.6564], ["Al", 0.4171, 0.3255, 0.7387], ["O", 0.5625, 0.151, 0.7117], ["O", 0.132, 0.8299, 0.9624], ["O", 0.1537, 0.2272, 0.8598], ["Al", 0.3337, 0.6177, 0.8893], ["O", 0.8688, 0.146, 0.9633], ["Al", 0.9289, 0.774, 0.7671], ["O", 0.0001, 0.4929, 0.6592], ["Al", 0.7743, 0.6107, 0.8879], ["O", 0.791, 0.359, 0.7495], ["Sm", 0.2989, 0.5777, 0.7473], ["O", 0.7279, 0.9906, 0.9115], ["Al", 0.4199, 0.8339, 0.8432], ["O", 0.3311, 0.1308, 0.9589], ["O", 0.5455, 0.6563, 0.704], ["O", 0.7654, 0.007, 0.7999], ["O", 0.4791, 0.0257, 0.659], ["Al", 0.8003, 0.9892, 0.6822], ["O", 0.8497, 0.5527, 0.9144], ["Al", 0.6691, 0.7648, 0.7342], ["O", 0.5393, 0.501, 0.6555], ["O", 0.1115, 0.52, 0.7744], ["Al", 0.5455, 0.1487, 0.9338], ["O", 0.7087, 0.491, 0.8178], ["Al", 0.6006, 0.9062, 0.7747], ["Al", 0.5364, 0.2883, 0.8729], ["O", 0.5867, 0.913, 0.8616], ["O", 0.9614, 0.5176, 0.9578], ["O", 0.6541, 0.3165, 0.9603], ["Al", 0.4027, 0.8047, 0.9305], ["Sm", 0.8006, 0.1705, 0.8773], ["O", 0.87, 0.3705, 0.8095], ["Al", 0.6088, 0.2191, 0.7501], ["O", 0.8408, 0.6946, 0.96], ["O", 0.5281, 0.7323, 0.7597], ["O", 0.1628, 0.0622, 0.6977], ["O", 0.9222, 0.8068, 0.805], ["Al", 0.8873, 0.0707, 0.7694], ["O", 0.762, 0.0925, 0.6551], ["Al", 0.0242, 0.1685, 0.9449], ["Sm", 0.1173, 0.5015, 0.8265], ["Al", 0.9495, 0.2773, 0.7184], ["O", 0.0905, 0.9494, 0.8503], ["O", 0.3219, 0.6547, 0.8524], ["O", 0.9955, 0.2035, 0.9098], ["Al", 0.6947, 0.3215, 0.8172], ["O", 0.8684, 0.6878, 0.8563], ["Sm", 0.3719, 0.3372, 0.9296], ["Al", 0.6688, 0.8456, 0.8889], ["O", 0.6516, 0.2497, 0.8533], ["Al", 0.6046, 0.5514, 0.8369], ["O", 0.6787, 0.7329, 0.8336], ["O", 0.1804, 0.3083, 0.9596], ["Al", 0.7154, 0.0076, 0.948], ["O", 0.7558, 0.9408, 0.7477], ["O", 0.2812, 0.9487, 0.8015], ["O", 0.3123, 0.6308, 0.661], ["Al", 0.803, 0.4001, 0.9363], ["O", 0.8502, 0.5571, 0.7068], ["O", 0.1675, 0.8739, 0.6569], ["Al", 0.7714, 0.5168, 0.7446], ["O", 0.5657, 0.2125, 0.791], ["O", 0.0095, 0.3726, 0.8669], ["O", 0.8211, 0.2781, 0.695], ["Al", 0.4773, 0.7558, 0.6854], ["Al", 0.6613, 0.6723, 0.6736], ["O", 0.0908, 0.8308, 0.9121], ["O", 0.7911, 0.8328, 0.6966], ["Al", 0.165, 0.9877, 0.9402], ["Al", 0.1138, 0.3202, 0.8851], ["O", 0.617, 0.9525, 0.6966], ["Al", 0.2925, 0.3112, 0.8327], ["O", 0.5452, 0.0143, 0.7561], ["O", 0.687, 0.8423, 0.962], ["O", 0.0585, 0.8616, 0.7407], ["Al", 0.1879, 0.2489, 0.7804], ["O", 0.668, 0.3411, 0.6604], ["O", 0.3682, 0.2093, 0.8577], ["O", 0.9492, 0.1328, 0.7018], ["O", 0.3604, 0.7229, 0.963], ["O", 0.401, 0.9618, 0.9181], ["Al", 0.6897, 0.6958, 0.9452], ["Al", 0.838, 0.4332, 0.6816], ["Al", 0.8972, 0.8516, 0.8427], ["Sm", 0.9811, 0.8018, 0.692], ["O", 0.5906, 0.3863, 0.7469], ["O", 0.5095, 0.8543, 0.81], ["O", 0.2782, 0.4455, 0.8993], ["O", 0.5711, 0.0263, 0.9598], ["Al", 0.6507, 0.1268, 0.6811], ["Al", 0.091, 0.1536, 0.68], ["O", 0.0305, 0.0177, 0.9584], ["Al", 0.1512, 0.4795, 0.6739], ["O", 0.7692, 0.6876, 0.746]]}, "definitions": "The barrier for holes is the channel's valence edge less the insulator's, and that for electrons is the insulator's conduction edge less the channel's. By our own rule, the glass's valence edge passes over one filled level for every 20 anions, which in oxides usually puts it 0.2 to 0.7 eV under the highest, and with nitrogen can put it further. Its conduction edge passes over up to as many empty levels that are spread over fewer than ten atoms.", "run_times": ["r²SCAN and HSE06 on the channel's crystal in our DFT code (4 atoms): 11 s on 16 vCPUs (Intel Xeon).", "melt, quench and vibrations of the glass with PET-MAD, 6 runs (120 atoms): 2,503 to 2,687 s each on 4 vCPUs (AMD EPYC).", "r²SCAN relaxation of the glass in our DFT code, 6 runs (120 atoms): 153 to 387 s each on 16 vCPUs (AMD EPYC, Intel Xeon).", "levels of the glass in our DFT code, once with HSE06 and twice with dielectric-dependent PBE0, 6 runs (120 atoms): 153 to 725 s each on 16 vCPUs (AMD EPYC, Intel Xeon).", "melt and quench of the insulator on the channel with PET-MAD, 10 runs (302 atoms): 1,101 to 1,780 s each on 16 vCPUs (AMD EPYC, Intel Xeon).", "r²SCAN relaxation of the stack in our DFT code, 10 runs (392 atoms): 353 to 1,156 s each on 16 vCPUs (AMD EPYC, Intel Xeon)."]}